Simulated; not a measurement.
{"formula": "RhPtAu2", "space_group": "P4mm", "property": "electric field gradients and quadrupole couplings", "method": {"name": "r²SCAN", "program": "dft", "known_error": "These runs use the DFT code's usual PAW data, as the ground state did."}, "notes": ["The gradients are for atoms at rest. Vzz is the tensor's principal value of largest size. A coupling is the size of eQVzz/h, for the isotope's tabulated quadrupole moment Q (Stone, IAEA, INDC(NDS)-0833, 2021). A site's number counts its element's sites in the structure's order.", "Spin–orbit coupling is left out, which can move the gradients at and beside Pt and Au. In our tests it moved some heavy elements' by next to nothing, and Bi's in Bi₂Se₃ by over half.", "We haven't compared a gradient at Pt with measurement, so the known error doesn't cover it.", "The gradients are those of the magnetic state, whose order, uneven filling of the orbitals or slight distortion can give a site a gradient or an asymmetry that the structure's symmetry forbids. Where it makes a site's atoms differ, the largest is given. An NQR line leaves out the hyperfine field of that order, which would split it.", "The remaining notes are on the crystal's structure and ground state.", "The magnetic orders were compared without spin–orbit coupling, which is strong on Rh, and can change which is lowest.", "r²SCAN can give a metal moments that are too large, or that the real one lacks, and can choose the wrong order."], "caution": "Some of these results are doubtful; see the notes after them.", "structure": {"cell": {"a": 2.815, "c": 8.118}, "sites": [["Rh", "1a", 0, 0, 0], ["Pt", "1b", 0.5, 0.5, 0.2242], ["Au", "1a", 0, 0, 0.4824], ["Au", "1b", 0.5, 0.5, 0.7508]], "relaxed_in": "r²SCAN", "starting_structure": "a calculated one from the Alexandria database"}, "values": {"sites": {"Rh": {"Vzz_1e21_V_per_m2": -4.31, "asymmetry": 0.0}, "Pt": {"Vzz_1e21_V_per_m2": -2.39, "asymmetry": 0.0}, "Au1": {"Vzz_1e21_V_per_m2": 1.68, "asymmetry": 0.0, "Vzz_axis": "along c", "isotope": "197Au", "quadrupole_coupling_size_MHz": 22.2, "highest_NQR_line_MHz": 11.1}, "Au2": {"Vzz_1e21_V_per_m2": 1.51, "asymmetry": 0.0, "Vzz_axis": "along c", "isotope": "197Au", "quadrupole_coupling_size_MHz": 20.0, "highest_NQR_line_MHz": 9.99}}}, "ground_state": {"method": "r²SCAN", "program": "dft", "energy_above_hull_meV_per_atom": 64, "magnetic_order": "antiferromagnetic"}, "notes_on_the_results": {"notes": ["At Au1, a coarser mesh of k-points changes the gradient by 5%.", "At Au2, a coarser mesh of k-points changes the gradient by 7%.", "By Löwdin's projections in the DFT code, Au1's d orbitals hold 9.74 electrons, and dxy + dx²−y² − (dxz + dyz)/2 − dz² is +0.01, with z along the axis of Vzz; Au2's d orbitals hold 9.72 electrons, and dxy + dx²−y² − (dxz + dyz)/2 − dz² is +0.01, with z along the axis of Vzz. These counts move charge from anions to cations, so they compare only between sites with like neighbours, and to about 0.03 electron. A positive imbalance makes Vzz more positive, but uneven p orbitals, which aren't counted, often outweigh it.", "The gradient at Pt is what is left of large parts that cancel.", "The gradient at Au1 and Au2 is less sure than the known error says. Those of linear gold(I) were 11 to 38% too small, and those of square-planar gold(III) up to 1.9 mm/s off, most of all where the measured one is near zero.", "At Rh and Pt, a coarser mesh of k-points may change the gradient by up to a quarter, or by 0.04 × 10²¹ V/m² where it is small."]}, "run_times": {"this_property": ["r²SCAN single point with electric field gradients (8 atoms, 3,072 k-points, spin-polarised): 98 s on 16 vCPUs (Intel Xeon).", "r²SCAN single point with electric field gradients on a coarser k-mesh as a check (8 atoms, 1,536 k-points, spin-polarised): 2.5 min on 4 vCPUs (Intel Xeon).", "r²SCAN single point (8 atoms, 1,600 k-points, spin-polarised): 41 s on 16 vCPUs (AMD EPYC).", "Together these used 47 vCPU-minutes."]}}